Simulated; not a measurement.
{"formula": "SrS3O10", "space_group": "P2_1/c", "property": "band gap", "method": {"name": "HSE06, without phonons or spin–orbit coupling, but for the values that name the coupling", "program": "dft"}, "notes": ["Coordinates of k are in the reciprocal axes of the conventional cell."], "values": {"band_gap_eV": 7.22, "gap_type": "direct", "valence_top_at": "Γ", "conduction_bottom_at": "Γ", "least_direct_gap_eV": 7.22, "band_gap_with_spin_orbit_eV": 7.22}, "structure": {"cell": {"a": 8.759, "b": 9.324, "c": 13.391, "beta": 128.82}, "sites": [["Sr", "4e", 0.2273, 0.2236, 0.0245], ["S", "4e", 0.0505, 0.0783, 0.2128], ["S", "4e", 0.2967, 0.62, 0.1339], ["S", "4e", 0.3438, 0.6638, 0.4954], ["O", "4e", 0.0094, 0.5709, 0.6776], ["O", "4e", 0.104, 0.6619, 0.0854], ["O", "4e", 0.1057, 0.1607, 0.149], ["O", "4e", 0.1555, 0.109, 0.3459], ["O", "4e", 0.1776, 0.646, 0.3478], ["O", "4e", 0.3179, 0.5637, 0.5647], ["O", "4e", 0.3251, 0.0302, 0.6272], ["O", "4e", 0.3101, 0.679, 0.0168], ["O", "4e", 0.4555, 0.6924, 0.2481], ["O", "4e", 0.4772, 0.1623, 0.9865]], "relaxed_in": "r²SCAN", "starting_structure": "a guess, made by putting other elements into another crystal's structure, and relaxing or resizing it with learned potentials"}, "ground_state": {"method": "r²SCAN", "program": "dft", "energy_above_hull_meV_per_atom": 0, "band_gap_eV": 5.94, "magnetic_order": "none"}, "notes_on_the_results": {"notes": ["The valence bands are as high at the zone-boundary point k = (0.5, 0, 0), to within 0.01 eV.", "Spin–orbit coupling doesn't change the gap in r²SCAN on this structure, and so is taken not to change HSE06's."], "on_the_method": {"known_error": "In our tests on 19 crystals other than halides to which it gave over 6 eV, HSE06 missed the measured gap, mostly an edge of absorption, by 0.65 eV on average, and was usually too narrow."}}, "run_times": {"this_property": ["HSE06 single point with band energies (56 atoms, 8 k-points, bands at 4 k-points): 39 s on 32 vCPUs (AMD EPYC).", "r²SCAN+SOC single point with band energies (56 atoms, 12 k-points, with a search for the band edges over many further k-points): 61 s on 16 vCPUs (AMD EPYC).", "Together these used 37 vCPU-minutes.", "Of these, the runs added for a study of the band edges with spin–orbit coupling (methods run: r²SCAN+SOC) used 16 vCPU-minutes.", "A calculation may also rest on runs that weren't added for it."]}}